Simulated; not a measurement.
{"formula": "In6Ga3Sn", "space_group": "R32", "property": "electric field gradients and quadrupole couplings", "method": {"name": "r²SCAN", "program": "our DFT code", "known_error": "In our tests on 74 crystals, 83 quadrupole couplings of various elements lay typically 10% from the measured ones, and within 25% four times in five, though small ones can be far off."}, "notes": ["The gradients are for atoms at rest. Vzz is the tensor's principal value of largest size. A coupling is the size of eQVzz/h, for the isotope's tabulated quadrupole moment Q (Stone, IAEA, INDC(NDS)-0833, 2021). A site's number counts its element's sites in the structure's order.", "Spin–orbit coupling is left out, which can move the gradients at and beside In and Sn. In our tests it moved some heavy elements' by next to nothing, and Bi's in Bi₂Se₃ by over half.", "The remaining notes are on the crystal's structure and ground state.", "r²SCAN puts grey tin, the reference for Sn, about 0.1 eV per atom too far below white tin, the metal (against the real difference in Mehl et al., arXiv:2010.07168). So a metal's formation energy can be about 0.1 eV too high for each Sn atom, as our fit to measured intermetallics also finds, with a wide scatter. That changes its energy above the hull only where elemental Sn is a competing phase."], "caution": "Some of these results are doubtful; see the notes after them.", "structure": {"cell": {"a": 8.245, "c": 12.692}, "sites": [["In", "9d", 0.656, 0, 0], ["In", "9e", 0.3665, 0, 0.5], ["Ga", "3a", 0, 0, 0], ["Ga", "6c", 0, 0, 0.2546], ["Sn", "3b", 0, 0, 0.5]], "relaxed_in": "r²SCAN", "starting_structure": "a calculated one from the Alexandria database"}, "values": {"sites": {"In1": {"Vzz_1e21_V_per_m2": 11.9, "asymmetry": 0.11, "isotope": "115In", "quadrupole_coupling_size_MHz": 222, "highest_NQR_line_MHz": 36.9}, "In2": {"Vzz_1e21_V_per_m2": 10.6, "asymmetry": 0.26, "isotope": "115In", "quadrupole_coupling_size_MHz": 197, "highest_NQR_line_MHz": 32.7}, "Ga1": {"Vzz_1e21_V_per_m2": 4.43, "asymmetry": 0.0, "Vzz_axis": "along c", "isotope": "69Ga", "quadrupole_coupling_size_MHz": 18.3, "highest_NQR_line_MHz": 9.16}, "Ga2": {"Vzz_1e21_V_per_m2": 4.08, "asymmetry": 0.0, "Vzz_axis": "along c (towards a neighbouring Sn)", "isotope": "69Ga", "quadrupole_coupling_size_MHz": 16.9, "highest_NQR_line_MHz": 8.45}, "Sn": {"Vzz_1e21_V_per_m2": 4.63, "asymmetry": 0.0}}}, "ground_state": {"method": "r²SCAN", "program": "our DFT code", "energy_above_hull_meV_per_atom": 71, "magnetic_order": "none"}, "repeats": [{"of": "a calculation of field gradients", "report": ["Electric field gradients at Ga, by VASP in r²SCAN, for the crystal at rest. Vzz is the tensor's principal value of largest size, in 10²¹ V/m², and η its asymmetry. C_Q is the size of eQVzz/h, for ⁶⁹Ga, which has spin 3/2 and Q = +171 mb. Every atom is held where it was in our DFT code's calculation of the field gradients.", "Ga1: Vzz = +4.31 along c and η = 0, so ⁶⁹Ga has C_Q = 17.8 MHz and its NQR line at 8.92 MHz.", "Ga2: Vzz = +3.94 along c (towards a neighbouring Sn) and η = 0, so ⁶⁹Ga has C_Q = 16.3 MHz and its NQR line at 8.14 MHz.", "Of these sites Ga1 counts, since its gradient is the largest.", "Vzz at other sites: In1 +11.0, In2 +9.89, Sn +4.71.", "Spin–orbit coupling is left out, which can move the gradients at and beside In and Sn.", "In our tests in r²SCAN, gradients of over 10²¹ V/m² differed between the two codes by 2.5% in the median, and by 14% or more at one site in ten.", "The number of sites follows from the structure, which the repeat holds, so it isn't checked."]}], "notes_on_the_results": {"notes": ["By Löwdin's projections, Ga1's p orbital along the axis of Vzz holds 0.57 electrons, and the two across it 0.70 each on average; Ga2's p orbital along the axis of Vzz holds 0.62 electrons, and the two across it 0.74 each on average. These counts move charge from anions to cations, so they compare only between sites with like neighbours, and to about 0.03 electron. In our tests an imbalance of under 0.2 electron followed the gradient poorly.", "At In1, In2 and Sn, a coarser mesh of k-points may change the gradient by up to a quarter, or by 0.04 × 10²¹ V/m² where it is small.", "The remaining notes are on the crystal's structure and ground state.", "The crystal's relaxation moved far from the starting structure."]}, "run_times": {"this_property": ["Our DFT code, r²SCAN single point with electric field gradients, 2 runs (10 atoms): 18 s (864 k-points) and 39 s (1,600 k-points) on 16 vCPUs (AMD EPYC).", "Our DFT code, r²SCAN single point (10 atoms, 500 k-points): 46 s on 4 vCPUs (AMD EPYC).", "Together these used 18 vCPU-minutes."]}}